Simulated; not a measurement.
{"formula": "Mg2HgSe3", "space_group": "Cc", "property": "surface energy and band edges", "of": {"face": "(3 3 -1)", "terminations": ["Mg2HgSe3, with Mg2HgSe3 at 2.12 Å beneath it as cut", "Mg2HgSe3, with Mg2HgSe3 at 2.12 Å beneath it as cut"]}, "method": {"name": "r²SCAN+rVV10 on a slab, with HSE06 for the band edges that are marked so", "program": "dft", "known_error": "In our tests on ten faces, ionisation energies were on average 0.4 eV off in HSE06 and 0.8 in r²SCAN, and up to 1.1 and 1.7 too low (MgO), and seven faces' affinities 0.3 and 0.4 eV off on average, and up to 0.9 and 1.2; the surface energy is untested."}, "notes": ["The cut breaks 5.2 Mg–Se (2.56 to 2.57 Å) and 2.6 Hg–Se (2.67 Å) bonds per nm², for the two new faces together.", "The slab's two sides end in the same planes, but their atoms may lie differently, so its energy and stress are their means, and any pair of numbers has one for each.", "The slab is bare and stoichiometric. A learned potential (PET-OMat) chose its cut and starting positions, from which r²SCAN+rVV10 relaxed it, with its middle held. A reconstruction may have been missed.", "The values leave out spin–orbit coupling.", "The remaining notes are on the crystal's structure and ground state.", "The gap in r²SCAN+rVV10 is typically 20 to 30% too narrow, by our tests."], "values": {"mean_surface_energy_J_per_m2": 0.51, "ionisation_energy_eV": [6.2, 6.24], "electron_affinity_eV": [4.47, 4.51], "ionisation_energy_hse06_eV": [6.49, 6.52], "electron_affinity_hse06_eV": [4.29, 4.32], "mean_tensile_surface_stress_averaged_over_directions_N_per_m": 0.2, "outer_atoms_move_out_from_slab_middle_A": [{"Se": 0.18, "Mg": -0.46, "Hg": -0.53}, {"Se": 0.18, "Mg": -0.45, "Hg": -0.55}]}, "structure": {"cell": {"a": 7.337, "b": 12.709, "c": 7.361, "beta": 109.6}, "sites": [["Mg", "4a", 0, 0.0821, 0], ["Mg", "4a", 0.0043, 0.2491, 0.5003], ["Hg", "4a", 0.0036, 0.4137, -0.0001], ["Se", "4a", 0.3707, 0.0876, 0.116], ["Se", "4a", 0.3745, 0.2571, 0.6309], ["Se", "4a", 0.3896, 0.4161, 0.1309]], "relaxed_in": "r²SCAN+rVV10", "starting_structure": "a calculated one from the Alexandria database", "slab": {"atoms": 96, "thickness_A": 16.9, "surface_cell": {"a": 7.34, "b": 20.8, "gamma": 89.9}}}, "ground_state": {"method": "r²SCAN+rVV10", "program": "dft", "energy_above_hull_meV_per_atom": 33, "magnetic_order": "none"}, "run_times": {"this_property": ["The learned potential PET-OMat, first guess at the structure, which DFT may not use (12 atoms): 9 s on 4 vCPUs (Intel Xeon).", "The learned potential PET-OMat, screening and relaxations of candidate slabs, 4 runs (at most 128 atoms): from 62 s (1 face) to 3.6 min (15 faces) on 16 vCPUs, summing to 6.8 min.", "r²SCAN+rVV10 relaxation in a fixed cell (24 atoms, 9 k-points, cell with vacuum, 5 steps): 5.2 min on 4 vCPUs (AMD EPYC 7R43).", "r²SCAN+rVV10 relaxation in a fixed cell, 5 runs (cell with vacuum): from 38 s (36 atoms, 9 k-points, 5 steps) to 1.7 min (96 atoms, 3 k-points, 4 steps) on 16 vCPUs (AMD EPYC), summing to 5.7 min.", "r²SCAN+rVV10 single point, 8 runs: from 13 s (12 atoms, 36 k-points) to 3.0 min (24 atoms, 9 k-points, cell with vacuum) on 4 vCPUs, summing to 7.7 min.", "r²SCAN+rVV10 single point, 12 runs: from 26 s (60 atoms, 2 k-points, cell with vacuum) to 4.3 min (36 atoms, 64 k-points, cell with vacuum) on 16 vCPUs (AMD EPYC), summing to 17 min.", "r²SCAN+rVV10 single point with band energies, 3 runs (cell with vacuum): from 59 s (36 atoms, 9 k-points, bands at 20 k-points) to 4.3 min (96 atoms, 4 k-points, bands at 12 k-points) on 16 vCPUs (AMD EPYC), summing to 9.0 min.", "r²SCAN+rVV10 single point with band energies (12 atoms, 3×3×3 k-mesh, bands at 1 k-point): 14 s on 4 vCPUs (AMD EPYC).", "HSE06 single point with band energies (12 atoms, 3×3×3 k-mesh, bands at 2 k-points): 37 s on 16 vCPUs (AMD EPYC).", "HSE06 single point, 3 runs (cell with vacuum): from 4.8 min (60 atoms, 1 k-point) to 53 min (60 atoms, 2 k-points) on 16 vCPUs (AMD EPYC), summing to 63 min.", "Together these used 28 vCPU-hours.", "These runs were for 5 cuts of its faces together."]}}